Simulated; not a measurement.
{"formula": "AgMn2PaO6", "space_group": "R3", "property": "relaxed structure and formation energy", "method": {"name": "r²SCAN+U (U = 1.7 eV on Mn)", "program": "dft", "known_error": "On oxides and halides with a U in our tests, it missed measured formation enthalpies by 0.03 eV per atom and volumes by 1% on average."}, "notes": ["A learned potential took the relaxation's first steps, and DFT finished it. No distortion of lower symmetry was looked for, except any that an order of spins or orbitals brings, so the crystal may be unstable against one.", "The values with spin–orbit coupling rest on a further run, with no atom moved and the spins started along c. All the others leave it out. With Pa to Cm we haven't tested the coupling's effect on the formation energy against measurement, and it can differ much between functionals and between programs.", "The hull is built from a list of measured and predicted phases of these elements, in the same method. Most of those were relaxed by a learned potential and then loosely by DFT, which in a few left the potential's cell as it was.", "The energies of the metals with a U, and of O₂, F₂ and Cl₂, each have a shift that is fitted to measured formation enthalpies.", "A label such as Mn1 counts that element's sites, in the structure's order.", "The formation energy is relative to fcc Ag, Mn's fitted energy, tetragonal Pa and O₂'s fitted energy.", "Our list of phases has no other structure of this formula, so none was compared.", "Few compounds of Pa have been made, so a missing competing phase is likelier than usual.", "Protactinium has no stable isotope, so this crystal is radioactive.", "In our tests on oxides of divalent Mn or Ni, the gap in r²SCAN with a U was mostly too narrow, by up to 1.8 eV.", "r²SCAN+U can choose the wrong magnetic order, or give one to a crystal that really has none."], "values": {"formation_energy_eV_per_atom": -2.3, "energy_above_hull_meV_per_atom": 151, "band_gap_eV": 0.88, "gap_is_direct": false, "least_direct_gap_eV": 1.13, "density_g_per_cm3": 7.41, "volume_Å3_per_atom": 12.2, "magnetic_order": "ferromagnetic", "kind_of_order_is_decided_in_this_method": true, "net_moment_μB_per_formula_unit": 8.0, "formation_energy_with_spin_orbit_eV_per_atom": -2.309, "band_gap_with_spin_orbit_eV": 0.86, "dimensions_of_bonding": 3, "is_polar": true, "nearest_neighbours_Å": {"Mn–O": 1.92, "Pa–O": 2.19, "Ag–O": 2.34}, "neighbours": {"Ag": "6 O (3 at 2.34 and 3 at 2.66 Å) [6 more O at 3.18 to 3.20 Å]", "Mn1": "6 O (3 at 1.92 and 3 at 1.96 Å) [MnO₆ octahedron, angles 83 to 95°]", "Mn2": "6 O (3 at 2.08 and 3 at 2.24 Å) [MnO₆ octahedron, angles 77 to 96°]", "Pa": "6 O (3 at 2.19 and 3 at 2.21 Å)", "O1": "2 Mn at 1.96 and 2.08 Å, 1 Pa at 2.19 Å and 1 Ag at 2.66 Å", "O2": "2 Mn at 1.92 and 2.24 Å, 1 Pa at 2.21 Å and 1 Ag at 2.34 Å"}, "shortest_distances_of_other_pairs_Å": {"Mn–Pa": 3.08, "Ag–Mn": 3.28, "Ag–Pa": 3.73, "Mn–Mn": 3.84}, "lowest_mixture_of_other_formulas": [{"formula": "MnPaO4", "space_group": "P2/c", "share_of_atoms": 0.6, "formation_energy_eV_per_atom": -3.149, "structure_is_by_analogy": true}, {"formula": "AgMnO2", "space_group": "C2/m", "share_of_atoms": 0.4, "formation_energy_eV_per_atom": -1.402, "structure_is_from": "the Materials Project"}], "energy_above_that_mixture_meV_per_atom": 151}, "structure": {"cell": {"a": 5.424, "c": 14.366}, "sites": [["Ag", "3a", 0, 0, 0], ["Mn", "3a", 0, 0, 0.228], ["Mn", "3a", 0, 0, 0.7401], ["Pa", "3a", 0, 0, 0.5259], ["O", "9b", 0.0624, 0.3541, 0.815], ["O", "9b", 0.0894, 0.7528, 0.2984]], "relaxed_in": "r²SCAN+U (U = 1.7 eV on Mn)", "before_relaxation": {"source": "a calculated one from the Alexandria database", "space_group": "R3", "cell": {"a": 5.493, "c": 14.713}, "sites": [["Ag", "3a", 0, 0, 0], ["Mn", "3a", 0, 0, 0.2252], ["Mn", "3a", 0, 0, 0.7389], ["Pa", "3a", 0, 0, 0.5272], ["O", "9b", 0.0548, 0.3535, 0.8124], ["O", "9b", 0.0856, 0.7468, 0.2958]]}}, "notes_on_the_results": {"notes": ["Through its 6 O, Ag shares a face with 1 Mn, edges with 3 Mn, and corners with 3 Mn and 6 Pa. Through its 6 O, Mn1 shares a face with 1 Ag, edges with 3 Pa, and corners with 3 Ag and 6 Mn (Mn–O–Mn 144 to 153°). Through its 6 O, Mn2 shares a face with 1 Pa, edges with 3 Ag, and corners with 6 Mn (Mn–O–Mn 144 to 153°) and 3 Pa. Through its 6 O, Pa shares a face with 1 Mn, edges with 3 Mn, and corners with 6 Ag and 3 Mn.", "Occupations of the d shells' natural orbitals, out of 1 for each spin, with U = 1.7 eV on Mn: Mn1, majority 0.99 × 3, 0.58 × 2 and minority 0.27 × 2, 0.11 × 2, 0.10; Mn2, majority 0.99 × 3, 0.94 × 2 and minority 0.10 × 2, 0.04, 0.03 × 2.", "The band gap is indirect, from the zone-boundary point k = (0.5, 0, 0.5) to a point near k = (0.4, −0.37, 0.77). Both edges of the gap belong to the majority spin. The least direct gap within one spin lies at the zone-boundary point k = (0.5, 0, 0.5). Here k is in the reciprocal axes of the conventional cell."]}, "run_times": {"relaxation_and_ground_state": ["The learned potential PET-OMat, first guess at the structure, which DFT may not use (10 atoms): 7 s on 4 vCPUs (Intel Xeon).", "r²SCAN+U single point, 6 runs (10 atoms, spin-polarised): from 15 s to 44 s (both of those: 162 k-points, light settings) on 4 vCPUs, summing to 2.6 min.", "r²SCAN+U single point, 11 runs (spin-polarised): from 17 s (20 atoms, 81 k-points, light settings) to 2.3 min (20 atoms, 200 k-points) on 16 vCPUs (Intel Xeon), summing to 9.1 min.", "r²SCAN+U relaxation, 5 runs (spin-polarised): from 56 s (10 atoms, 162 k-points, 8 steps) to 2.2 min (20 atoms, 49 k-points, 8 steps) on 16 vCPUs, summing to 8.0 min.", "r²SCAN+U single point with band energies, 3 runs (10 atoms, 400 k-points, spin-polarised): from 19 s (bands at 15 k-points) to 41 s (bands at 37 k-points) on 16 vCPUs (Intel Xeon), summing to 96 s.", "r²SCAN+U single point with band energies (10 atoms, 100 k-points, bands at 16 k-points, spin-polarised): 55 s on 4 vCPUs (Intel Xeon).", "r²SCAN+U+SOC single point with band energies (10 atoms, 100 k-points, bands at 16 k-points): 47 s on 16 vCPUs (Intel Xeon).", "Together these used 5.4 vCPU-hours."]}}